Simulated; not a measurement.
{"material": "amorphous Al₀.₇Ta₀.₃O₁.₅₄N₀.₁₇ on GaN", "family": "amorphous insulators on GaN and silicon carbide", "design": {"channel": "GaN", "host": "Al", "guest": "Ta", "share": 0.3, "nitrogen": 0.1}, "what": "one periodic stack of amorphous Al₀.₇Ta₀.₃O₁.₅₄N₀.₁₇ and GaN(0001), with two interfaces", "formula": "Al31Ga120Ta13H18N128O76", "method": "Quenched from the melt with the learned potential PET-MAD, and partly relaxed in r²SCAN with the channel's inner planes held. The barriers use this stack's line-up, HSE06 edges for the channel, and dielectric-dependent PBE0 edges for the vibrating glass. The channel is two mirrored halves, whose backs are capped with hydrogen and face each other across a gap.", "check_against_measurements": {"summary": "Barriers for holes were compared with 18 photoemission values from three groups, mostly of simple oxides on GaN. A change of insulator within one group's values was 0.63 eV off, against 1.03 eV for predicting no change, but among the metal oxides alone it was hardly better than predicting no change. Barriers for electrons failed the same check (1.6 eV off, no better than no change), and oxynitrides, the interface's own dipole and the other properties are unchecked.", "properties": {"barrier for holes": {"bar": "missed, with an error in a change of 0.63 eV, where 0.5 was allowed and predicting no change gives 1.03", "least_change_taken_as_resolved": "0.65 eV"}}, "failed": {"barrier for electrons": "an error in a change of 1.63 eV, against a bar of 0.50 and 1.60 for predicting no change"}}, "known_limit": "Against 12 measured cases on GaN and SiC, ten of this method's conduction edges were within about 0.8 eV, as often high as low. MgO's was about 3 eV too low, and that of an oxide of Al and Ti 1.5 eV too high. So a change in the barrier for electrons between insulators was no better than predicting none.", "caveats": ["By our own rule, a cell is partly crystallised if its cations' strongest Bragg peak is over half a perfect crystal's. Glassy ones have 0.15 to 0.4 of it, and some lie between.", "The hybrid's gaps of these glasses can miss those of real films by about 2 eV either way. Silica's is 9.9 eV against a measured 8.9 (Afanas'ev and Stesmans, 2000), and MgO's barriers on GaN are 2.3 eV for holes and 0.1 for electrons, against a measured 1.2 and 2.8 (Supardan and colleagues, 2019)."], "against_photoemission": "This very pair wasn't compared. In the check's Al₂O₃ on GaN, the insulator's conduction edge over the channel's valence edge is 0.13 eV above the median of 3 series of measurements (whose values span 0.8 eV), and the barrier for holes is within 0.1 eV of the median of 2 series of measurements (whose values span 0.8 eV). Nitrogen moves the valence edge, and this design may miss by another amount.", "quench_ps": 13.8, "partly_crystallised": false, "strongest_bragg_peak_of_the_cations": 0.21, "barriers_ev": {"electrons": 2.582, "holes": 0.337}, "r2scan_gap_at_one_k_point_ev": 0.698, "largest_force_left_ev_angstrom": 0.132, "structure_from_learned_potential": {"lattice_angstrom": [[9.567, 5.524, 0.0], [-9.567, 5.524, 0.0], [0.0, 0.0, 46.688]], "sites_fractional": [["Ga", 0.9996, 0.5068, 0.5998], ["Ga", 0.1728, 0.8492, 0.6002], ["Ga", 0.9932, 0.9999, 0.5954], ["Ga", 0.1709, 0.3452, 0.5977], ["Ga", 0.3373, 0.6803, 0.6036], ["Ga", 0.3344, 0.1777, 0.6004], ["Ga", 0.5073, 0.5102, 0.599], ["Ga", 0.6671, 0.8332, 0.6023], ["Ga", 0.5106, 0.0076, 0.6013], ["Ga", 0.6691, 0.338, 0.5999], ["Ga", 0.8364, 0.6708, 0.6001], ["Ga", 0.8389, 0.1747, 0.6021], ["N", 0.1695, 0.6765, 0.589], ["N", 0.3439, 0.0131, 0.5884], ["N", 0.1653, 0.1722, 0.5863], ["N", 0.3404, 0.5147, 0.5873], ["N", 0.501, 0.8397, 0.5876], ["N", 0.5016, 0.3383, 0.5869], ["N", 0.6738, 0.672, 0.5858], ["N", 0.8277, 0.0044, 0.5869], ["N", 0.6718, 0.1718, 0.5872], ["N", 0.8343, 0.5039, 0.5865], ["N", 0.0031, 0.8349, 0.5857], ["N", 0.0025, 0.3416, 0.5864], ["Ga", 0.1678, 0.6679, 0.5459], ["Ga", 0.3357, 0.002, 0.5455], ["Ga", 0.1671, 0.1676, 0.5444], ["Ga", 0.3351, 0.5033, 0.5452], ["Ga", 0.5001, 0.8338, 0.5458], ["Ga", 0.5004, 0.3338, 0.545], ["Ga", 0.668, 0.6678, 0.5448], ["Ga", 0.8306, 0.0003, 0.5451], ["Ga", 0.6674, 0.1668, 0.5454], ["Ga", 0.8333, 0.5005, 0.5449], ["Ga", 0.0001, 0.832, 0.5442], ["Ga", 0.9992, 0.3336, 0.5448], ["N", 0.0, 0.5, 0.5316], ["N", 0.1667, 0.8333, 0.5316], ["N", 0.0, 0.0, 0.5316], ["N", 0.1667, 0.3333, 0.5316], ["N", 0.3333, 0.6667, 0.5316], ["N", 0.3333, 0.1667, 0.5316], ["N", 0.5, 0.5, 0.5316], ["N", 0.6667, 0.8333, 0.5316], ["N", 0.5, 0.0, 0.5316], ["N", 0.6667, 0.3333, 0.5316], ["N", 0.8333, 0.6667, 0.5316], ["N", 0.8333, 0.1667, 0.5316], ["Ga", 0.0, 0.5, 0.4897], ["Ga", 0.1667, 0.8333, 0.4897], ["Ga", 0.0, 0.0, 0.4897], ["Ga", 0.1667, 0.3333, 0.4897], ["Ga", 0.3333, 0.6667, 0.4897], ["Ga", 0.3333, 0.1667, 0.4897], ["Ga", 0.5, 0.5, 0.4897], ["Ga", 0.6667, 0.8333, 0.4897], ["Ga", 0.5, 0.0, 0.4897], ["Ga", 0.6667, 0.3333, 0.4897], ["Ga", 0.8333, 0.6667, 0.4897], ["Ga", 0.8333, 0.1667, 0.4897], ["N", 0.1667, 0.6667, 0.476], ["N", 0.3333, 1.0, 0.476], ["N", 0.1667, 0.1667, 0.476], ["N", 0.3333, 0.5, 0.476], ["N", 0.5, 0.8333, 0.476], ["N", 0.5, 0.3333, 0.476], ["N", 0.6667, 0.6667, 0.476], ["N", 0.8333, 1.0, 0.476], ["N", 0.6667, 0.1667, 0.476], ["N", 0.8333, 0.5, 0.476], ["N", 0.0, 0.8333, 0.476], ["N", 1.0, 0.3333, 0.476], ["Ga", 0.1667, 0.6667, 0.4341], ["Ga", 0.3333, 1.0, 0.4341], ["Ga", 0.1667, 0.1667, 0.4341], ["Ga", 0.3333, 0.5, 0.4341], ["Ga", 0.5, 0.8333, 0.4341], ["Ga", 0.5, 0.3333, 0.4341], ["Ga", 0.6667, 0.6667, 0.4341], ["Ga", 0.8333, 1.0, 0.4341], ["Ga", 0.6667, 0.1667, 0.4341], ["Ga", 0.8333, 0.5, 0.4341], ["Ga", 0.0, 0.8333, 0.4341], ["Ga", 1.0, 0.3333, 0.4341], ["N", 0.0, 0.5, 0.4204], ["N", 0.1667, 0.8333, 0.4204], ["N", 0.0, 0.0, 0.4204], ["N", 0.1667, 0.3333, 0.4204], ["N", 0.3333, 0.6667, 0.4204], ["N", 0.3333, 0.1667, 0.4204], ["N", 0.5, 0.5, 0.4204], ["N", 0.6667, 0.8333, 0.4204], ["N", 0.5, 0.0, 0.4204], ["N", 0.6667, 0.3333, 0.4204], ["N", 0.8333, 0.6667, 0.4204], ["N", 0.8333, 0.1667, 0.4204], ["Ga", 0.0, 0.5, 0.3784], ["Ga", 0.1667, 0.8333, 0.3784], ["Ga", 0.0, 0.0, 0.3784], ["Ga", 0.1667, 0.3333, 0.3784], ["Ga", 0.3333, 0.6667, 0.3784], ["Ga", 0.3333, 0.1667, 0.3784], ["Ga", 0.5, 0.5, 0.3784], ["Ga", 0.6667, 0.8333, 0.3784], ["Ga", 0.5, 0.0, 0.3784], ["Ga", 0.6667, 0.3333, 0.3784], ["Ga", 0.8333, 0.6667, 0.3784], ["Ga", 0.8333, 0.1667, 0.3784], ["N", 0.1667, 0.6667, 0.3647], ["N", 0.3333, 1.0, 0.3647], ["N", 0.1667, 0.1667, 0.3647], ["N", 0.3333, 0.5, 0.3647], ["N", 0.5, 0.8333, 0.3647], ["N", 0.5, 0.3333, 0.3647], ["N", 0.6667, 0.6667, 0.3647], ["N", 0.8333, 1.0, 0.3647], ["N", 0.6667, 0.1667, 0.3647], ["N", 0.8333, 0.5, 0.3647], ["N", 0.0, 0.8333, 0.3647], ["N", 1.0, 0.3333, 0.3647], ["H", 0.3333, 1.0, 0.3429], ["H", 0.1667, 0.1667, 0.3429], ["H", 0.3333, 0.5, 0.3429], ["H", 0.5, 0.8333, 0.3429], ["H", 0.6667, 0.6667, 0.3429], ["H", 0.6667, 0.1667, 0.3429], ["H", 0.8333, 0.5, 0.3429], ["H", 0.0, 0.8333, 0.3429], ["H", 1.0, 0.3333, 0.3429], ["Ga", 0.9994, 0.4969, 0.0045], ["Ga", 0.1656, 0.8272, 0.0027], ["Ga", 0.998, 0.9983, 0.0023], ["Ga", 0.1697, 0.3323, 0.0008], ["Ga", 0.3313, 0.6615, 0.9985], ["Ga", 0.3275, 0.1623, 0.9989], ["Ga", 0.5021, 0.502, 0.001], ["Ga", 0.6732, 0.8353, 0.9995], ["Ga", 0.5001, 0.0017, 0.0011], ["Ga", 0.6718, 0.3319, 0.9998], ["Ga", 0.8304, 0.6639, 0.9986], ["Ga", 0.8296, 0.1599, 0.997], ["N", 0.1707, 0.6639, 0.0155], ["N", 0.3316, 0.9996, 0.0142], ["N", 0.168, 0.166, 0.0148], ["N", 0.3338, 0.5001, 0.0142], ["N", 0.4996, 0.8308, 0.0111], ["N", 0.4995, 0.3297, 0.0111], ["N", 0.6679, 0.6672, 0.0145], ["N", 0.8321, 0.0007, 0.0147], ["N", 0.6685, 0.1653, 0.014], ["N", 0.8313, 0.4992, 0.0149], ["N", 0.9981, 0.8291, 0.0133], ["N", 0.9977, 0.3253, 0.0126], ["Ga", 0.1682, 0.6666, 0.0567], ["Ga", 0.3334, 0.0007, 0.0559], ["Ga", 0.1674, 0.1668, 0.0561], ["Ga", 0.3333, 0.5005, 0.0558], ["Ga", 0.5, 0.8325, 0.0548], ["Ga", 0.5, 0.3325, 0.0548], ["Ga", 0.6675, 0.6673, 0.0557], ["Ga", 0.8326, 0.0006, 0.0559], ["Ga", 0.668, 0.1669, 0.0555], ["Ga", 0.8322, 0.5003, 0.0561], ["Ga", 0.9989, 0.8321, 0.0556], ["Ga", 0.9991, 0.3305, 0.0554], ["N", 0.0, 0.5, 0.0693], ["N", 0.1667, 0.8333, 0.0693], ["N", 0.0, 0.0, 0.0693], ["N", 0.1667, 0.3333, 0.0693], ["N", 0.3333, 0.6667, 0.0693], ["N", 0.3333, 0.1667, 0.0693], ["N", 0.5, 0.5, 0.0693], ["N", 0.6667, 0.8333, 0.0693], ["N", 0.5, 0.0, 0.0693], ["N", 0.6667, 0.3333, 0.0693], ["N", 0.8333, 0.6667, 0.0693], ["N", 0.8333, 0.1667, 0.0693], ["Ga", 0.0, 0.5, 0.1113], ["Ga", 0.1667, 0.8333, 0.1113], ["Ga", 0.0, 0.0, 0.1113], ["Ga", 0.1667, 0.3333, 0.1113], ["Ga", 0.3333, 0.6667, 0.1113], ["Ga", 0.3333, 0.1667, 0.1113], ["Ga", 0.5, 0.5, 0.1113], ["Ga", 0.6667, 0.8333, 0.1113], ["Ga", 0.5, 0.0, 0.1113], ["Ga", 0.6667, 0.3333, 0.1113], ["Ga", 0.8333, 0.6667, 0.1113], ["Ga", 0.8333, 0.1667, 0.1113], ["N", 0.1667, 0.6667, 0.125], ["N", 0.3333, 1.0, 0.125], ["N", 0.1667, 0.1667, 0.125], ["N", 0.3333, 0.5, 0.125], ["N", 0.5, 0.8333, 0.125], ["N", 0.5, 0.3333, 0.125], ["N", 0.6667, 0.6667, 0.125], ["N", 0.8333, 1.0, 0.125], ["N", 0.6667, 0.1667, 0.125], ["N", 0.8333, 0.5, 0.125], ["N", 0.0, 0.8333, 0.125], ["N", 1.0, 0.3333, 0.125], ["Ga", 0.1667, 0.6667, 0.1669], ["Ga", 0.3333, 1.0, 0.1669], ["Ga", 0.1667, 0.1667, 0.1669], ["Ga", 0.3333, 0.5, 0.1669], ["Ga", 0.5, 0.8333, 0.1669], ["Ga", 0.5, 0.3333, 0.1669], ["Ga", 0.6667, 0.6667, 0.1669], ["Ga", 0.8333, 1.0, 0.1669], ["Ga", 0.6667, 0.1667, 0.1669], ["Ga", 0.8333, 0.5, 0.1669], ["Ga", 0.0, 0.8333, 0.1669], ["Ga", 1.0, 0.3333, 0.1669], ["N", 0.0, 0.5, 0.1806], ["N", 0.1667, 0.8333, 0.1806], ["N", 0.0, 0.0, 0.1806], ["N", 0.1667, 0.3333, 0.1806], ["N", 0.3333, 0.6667, 0.1806], ["N", 0.3333, 0.1667, 0.1806], ["N", 0.5, 0.5, 0.1806], ["N", 0.6667, 0.8333, 0.1806], ["N", 0.5, 0.0, 0.1806], ["N", 0.6667, 0.3333, 0.1806], ["N", 0.8333, 0.6667, 0.1806], ["N", 0.8333, 0.1667, 0.1806], ["Ga", 0.0, 0.5, 0.2225], ["Ga", 0.1667, 0.8333, 0.2225], ["Ga", 0.0, 0.0, 0.2225], ["Ga", 0.1667, 0.3333, 0.2225], ["Ga", 0.3333, 0.6667, 0.2225], ["Ga", 0.3333, 0.1667, 0.2225], ["Ga", 0.5, 0.5, 0.2225], ["Ga", 0.6667, 0.8333, 0.2225], ["Ga", 0.5, 0.0, 0.2225], ["Ga", 0.6667, 0.3333, 0.2225], ["Ga", 0.8333, 0.6667, 0.2225], ["Ga", 0.8333, 0.1667, 0.2225], ["N", 0.1667, 0.6667, 0.2362], ["N", 0.3333, 1.0, 0.2362], ["N", 0.1667, 0.1667, 0.2362], ["N", 0.3333, 0.5, 0.2362], ["N", 0.5, 0.8333, 0.2362], ["N", 0.5, 0.3333, 0.2362], ["N", 0.6667, 0.6667, 0.2362], ["N", 0.8333, 1.0, 0.2362], ["N", 0.6667, 0.1667, 0.2362], ["N", 0.8333, 0.5, 0.2362], ["N", 0.0, 0.8333, 0.2362], ["N", 1.0, 0.3333, 0.2362], ["H", 0.3333, 1.0, 0.2581], ["H", 0.1667, 0.1667, 0.2581], ["H", 0.3333, 0.5, 0.2581], ["H", 0.5, 0.8333, 0.2581], ["H", 0.6667, 0.6667, 0.2581], ["H", 0.6667, 0.1667, 0.2581], ["H", 0.8333, 0.5, 0.2581], ["H", 0.0, 0.8333, 0.2581], ["H", 1.0, 0.3333, 0.2581], ["O", 0.0332, 0.4357, 0.7505], ["O", 0.2003, 0.9257, 0.7332], ["O", 0.2637, 0.126, 0.8179], ["Ta", 0.8504, 0.5125, 0.9408], ["O", 0.3449, 0.4148, 0.6874], ["O", 0.2999, 0.1778, 0.7213], ["O", 0.8792, 0.8626, 0.9107], ["O", 0.6718, 0.3165, 0.6388], ["O", 0.2841, 0.9081, 0.8486], ["Ta", 0.426, 0.4524, 0.8744], ["N", 0.5285, 0.5127, 0.8282], ["O", 0.5035, 0.5408, 0.9624], ["Al", 0.8808, 0.8272, 0.8737], ["Ta", 0.9191, 0.1329, 0.698], ["O", 0.5887, 0.1648, 0.8522], ["O", 0.2924, 0.2017, 0.64], ["O", 0.4345, 0.8566, 0.7509], ["N", 0.7988, 0.6349, 0.9583], ["Al", 0.8858, 0.9644, 0.8223], ["O", 0.7515, 0.4621, 0.9079], ["O", 0.8997, 0.9803, 0.7829], ["Al", 0.1295, 0.4737, 0.7184], ["O", 0.077, 0.9513, 0.6916], ["O", 0.5589, 0.0093, 0.644], ["O", 0.5493, 0.3854, 0.8749], ["O", 0.7596, 0.1707, 0.6944], ["O", 0.2656, 0.62, 0.7845], ["Al", 0.6615, 0.6744, 0.9445], ["Al", 0.6854, 0.8067, 0.7134], ["Al", 0.1039, 0.7512, 0.7176], ["O", 0.7133, 0.8035, 0.8627], ["O", 0.4305, 0.7674, 0.8245], ["O", 0.2031, 0.82, 0.9639], ["O", 0.0319, 0.3682, 0.6901], ["Al", 0.9095, 0.5791, 0.6625], ["Al", 0.1494, 0.1689, 0.9454], ["N", 0.547, 0.4222, 0.7331], ["Al", 0.3729, 0.3671, 0.7203], ["O", 0.6882, 0.9155, 0.7437], ["O", 0.328, 0.4199, 0.9098], ["Al", 0.2012, 0.0156, 0.8478], ["O", 0.8053, 0.31, 0.8011], ["O", 0.3116, 0.9232, 0.9145], ["Ta", 0.1193, 0.0374, 0.6568], ["O", 0.7589, 0.41, 0.7497], ["Al", 0.1574, 0.6565, 0.9462], ["O", 0.8674, 0.2148, 0.6409], ["O", 0.0279, 0.1469, 0.9184], ["Al", 0.6135, 0.0263, 0.7544], ["O", 0.2078, 0.6568, 0.7175], ["Al", 0.5839, 0.8033, 0.8894], ["O", 0.1981, 0.9113, 0.6396], ["O", 0.4582, 0.6418, 0.8663], ["Ta", 0.6446, 0.1836, 0.6664], ["Al", 0.4341, 0.7894, 0.7867], ["O", 0.7864, 0.1232, 0.9575], ["Al", 0.3234, 0.7704, 0.8523], ["O", 0.279, 0.1178, 0.958], ["Al", 0.7344, 0.8187, 0.7726], ["Ta", 0.8542, 0.9966, 0.9311], ["N", 0.033, 0.603, 0.9165], ["Al", 0.8606, 0.3481, 0.7655], ["O", 0.7852, 0.4848, 0.6885], ["O", 0.8012, 0.1717, 0.7543], ["O", 0.5206, 0.2893, 0.7909], ["Al", 0.2396, 0.8105, 0.6631], ["O", 0.8427, 0.3952, 0.8654], ["O", 0.9915, 0.5019, 0.6404], ["Ta", 0.43, 0.0345, 0.8843], ["Al", 0.9338, 0.1305, 0.765], ["O", 0.4932, 0.0423, 0.9624], ["Al", 0.3335, 0.3769, 0.6529], ["O", 0.2552, 0.4361, 0.7352], ["O", 0.7411, 0.7253, 0.7417], ["O", 0.6839, 0.6605, 0.6921], ["O", 0.0621, 0.1656, 0.6704], ["O", 0.0719, 0.7072, 0.6787], ["Al", 0.0253, 0.3642, 0.6526], ["O", 0.5046, 0.4891, 0.6387], ["O", 0.4615, 0.8663, 0.8782], ["Ta", 0.3953, 0.3168, 0.8132], ["O", 0.2956, 0.6219, 0.9567], ["Al", 0.381, 0.0648, 0.7169], ["N", 0.6257, 0.7775, 0.6396], ["O", 0.9684, 0.9515, 0.6338], ["O", 0.0418, 0.2723, 0.7881], ["O", 0.7672, 0.7831, 0.8114], ["O", 0.9403, 0.6645, 0.7317], ["Ta", 0.9849, 0.574, 0.8764], ["Al", 0.5203, 0.8308, 0.6582], ["Ta", 0.7422, 0.558, 0.7225], ["O", 0.7056, 0.9668, 0.908], ["O", 0.0025, 0.0356, 0.9645], ["O", 0.5742, 0.0049, 0.7922], ["O", 0.325, 0.3787, 0.7838], ["Al", 0.6589, 0.6441, 0.6548], ["O", 0.8044, 0.9479, 0.6904], ["Al", 0.1268, 0.0385, 0.7259], ["O", 0.8157, 0.6417, 0.6401], ["Ta", 0.1947, 0.4363, 0.7746], ["O", 0.4931, 0.1624, 0.6858], ["O", 0.1547, 0.6248, 0.8583], ["Ta", 0.6953, 0.1419, 0.8213], ["Al", 0.3468, 0.4963, 0.9433], ["O", 0.9234, 0.6972, 0.8675], ["O", 0.3097, 0.1084, 0.8774], ["O", 0.7199, 0.8409, 0.9611], ["Al", 0.3848, 0.7909, 0.717], ["O", 0.1878, 0.3909, 0.6369], ["N", 0.0149, 0.1198, 0.7311], ["Al", 0.3221, 0.986, 0.9481], ["O", 0.2165, 0.3365, 0.9619], ["O", 0.5707, 0.6742, 0.9145], ["Al", 0.5758, 0.3023, 0.7555], ["O", 0.2911, 0.3348, 0.8491], ["Ta", 0.5775, 0.6974, 0.8288], ["Al", 0.6521, 0.1564, 0.9426], ["O", 0.3386, 0.746, 0.6439], ["O", 0.0103, 0.5255, 0.9662], ["O", 0.5566, 0.7301, 0.7857], ["N", 0.8045, 0.0685, 0.8312], ["O", 0.7197, 0.3284, 0.9606], ["O", 0.5258, 0.1269, 0.7417], ["N", 0.5871, 0.1676, 0.9075], ["Al", 0.6681, 0.3191, 0.8809], ["O", 0.3455, 0.8999, 0.6938], ["O", 0.0085, 0.9554, 0.8481], ["O", 0.518, 0.7913, 0.6959]]}, "structure_after_r2scan": {"lattice_angstrom": [[9.567, 5.524, 0.0], [-9.567, 5.524, 0.0], [0.0, 0.0, 46.688]], "sites_fractional": [["Ga", 0.9976, 0.5023, 0.6005], ["Ga", 0.1707, 0.8451, 0.6008], ["Ga", 0.9914, 0.9964, 0.5962], ["Ga", 0.1684, 0.3416, 0.5983], ["Ga", 0.3355, 0.6774, 0.6041], ["Ga", 0.3321, 0.1736, 0.601], ["Ga", 0.5045, 0.5064, 0.5994], ["Ga", 0.6648, 0.8294, 0.6031], ["Ga", 0.5094, 0.0051, 0.6027], ["Ga", 0.6661, 0.3336, 0.6], ["Ga", 0.8346, 0.6671, 0.6009], ["Ga", 0.836, 0.1709, 0.6023], ["N", 0.1672, 0.6729, 0.5891], ["N", 0.3419, 0.0098, 0.5887], ["N", 0.1633, 0.1689, 0.5865], ["N", 0.3377, 0.5113, 0.5876], ["N", 0.4993, 0.8373, 0.5879], ["N", 0.4987, 0.335, 0.5869], ["N", 0.6718, 0.6684, 0.5862], ["N", 0.8262, 0.0009, 0.587], ["N", 0.6695, 0.168, 0.5871], ["N", 0.8325, 0.5004, 0.5868], ["N", 0.0012, 0.8314, 0.5859], ["N", 0.001, 0.3385, 0.5865], ["Ga", 0.1674, 0.6674, 0.5462], ["Ga", 0.3358, 0.0018, 0.5459], ["Ga", 0.1668, 0.1673, 0.5447], ["Ga", 0.3347, 0.503, 0.5455], ["Ga", 0.4999, 0.8338, 0.5462], ["Ga", 0.5, 0.3334, 0.5452], ["Ga", 0.6679, 0.6676, 0.5451], ["Ga", 0.8304, 1.0, 0.5454], ["Ga", 0.6668, 0.166, 0.5456], ["Ga", 0.8332, 0.5002, 0.5452], ["Ga", 0.9998, 0.8315, 0.5445], ["Ga", 0.9992, 0.3335, 0.545], ["N", 0.0, 0.5, 0.5316], ["N", 0.1667, 0.8333, 0.5316], ["N", 0.0, 0.0, 0.5316], ["N", 0.1667, 0.3333, 0.5316], ["N", 0.3333, 0.6667, 0.5316], ["N", 0.3333, 0.1667, 0.5316], ["N", 0.5, 0.5, 0.5316], ["N", 0.6667, 0.8333, 0.5316], ["N", 0.5, 0.0, 0.5316], ["N", 0.6667, 0.3333, 0.5316], ["N", 0.8333, 0.6667, 0.5316], ["N", 0.8333, 0.1667, 0.5316], ["Ga", 0.0, 0.5, 0.4897], ["Ga", 0.1667, 0.8333, 0.4897], ["Ga", 0.0, 0.0, 0.4897], ["Ga", 0.1667, 0.3333, 0.4897], ["Ga", 0.3333, 0.6667, 0.4897], ["Ga", 0.3333, 0.1667, 0.4897], ["Ga", 0.5, 0.5, 0.4897], ["Ga", 0.6667, 0.8333, 0.4897], ["Ga", 0.5, 0.0, 0.4897], ["Ga", 0.6667, 0.3333, 0.4897], ["Ga", 0.8333, 0.6667, 0.4897], ["Ga", 0.8333, 0.1667, 0.4897], ["N", 0.1667, 0.6667, 0.476], ["N", 0.3333, 1.0, 0.476], ["N", 0.1667, 0.1667, 0.476], ["N", 0.3333, 0.5, 0.476], ["N", 0.5, 0.8333, 0.476], ["N", 0.5, 0.3333, 0.476], ["N", 0.6667, 0.6667, 0.476], ["N", 0.8333, 1.0, 0.476], ["N", 0.6667, 0.1667, 0.476], ["N", 0.8333, 0.5, 0.476], ["N", 0.0, 0.8333, 0.476], ["N", 1.0, 0.3333, 0.476], ["Ga", 0.1667, 0.6667, 0.4341], ["Ga", 0.3333, 1.0, 0.4341], ["Ga", 0.1667, 0.1667, 0.4341], ["Ga", 0.3333, 0.5, 0.4341], ["Ga", 0.5, 0.8333, 0.4341], ["Ga", 0.5, 0.3333, 0.4341], ["Ga", 0.6667, 0.6667, 0.4341], ["Ga", 0.8333, 1.0, 0.4341], ["Ga", 0.6667, 0.1667, 0.4341], ["Ga", 0.8333, 0.5, 0.4341], ["Ga", 0.0, 0.8333, 0.4341], ["Ga", 1.0, 0.3333, 0.4341], ["N", 0.0, 0.5, 0.4204], ["N", 0.1667, 0.8333, 0.4204], ["N", 0.0, 0.0, 0.4204], ["N", 0.1667, 0.3333, 0.4204], ["N", 0.3333, 0.6667, 0.4204], ["N", 0.3333, 0.1667, 0.4204], ["N", 0.5, 0.5, 0.4204], ["N", 0.6667, 0.8333, 0.4204], ["N", 0.5, 0.0, 0.4204], ["N", 0.6667, 0.3333, 0.4204], ["N", 0.8333, 0.6667, 0.4204], ["N", 0.8333, 0.1667, 0.4204], ["Ga", 0.0, 0.5, 0.3784], ["Ga", 0.1667, 0.8333, 0.3784], ["Ga", 0.0, 0.0, 0.3784], ["Ga", 0.1667, 0.3333, 0.3784], ["Ga", 0.3333, 0.6667, 0.3784], ["Ga", 0.3333, 0.1667, 0.3784], ["Ga", 0.5, 0.5, 0.3784], ["Ga", 0.6667, 0.8333, 0.3784], ["Ga", 0.5, 0.0, 0.3784], ["Ga", 0.6667, 0.3333, 0.3784], ["Ga", 0.8333, 0.6667, 0.3784], ["Ga", 0.8333, 0.1667, 0.3784], ["N", 0.1667, 0.6667, 0.3647], ["N", 0.3333, 1.0, 0.3647], ["N", 0.1667, 0.1667, 0.3647], ["N", 0.3333, 0.5, 0.3647], ["N", 0.5, 0.8333, 0.3647], ["N", 0.5, 0.3333, 0.3647], ["N", 0.6667, 0.6667, 0.3647], ["N", 0.8333, 1.0, 0.3647], ["N", 0.6667, 0.1667, 0.3647], ["N", 0.8333, 0.5, 0.3647], ["N", 0.0, 0.8333, 0.3647], ["N", 1.0, 0.3333, 0.3647], ["H", 0.3333, 1.0, 0.3429], ["H", 0.1667, 0.1667, 0.3429], ["H", 0.3333, 0.5, 0.3429], ["H", 0.5, 0.8333, 0.3429], ["H", 0.6667, 0.6667, 0.3429], ["H", 0.6667, 0.1667, 0.3429], ["H", 0.8333, 0.5, 0.3429], ["H", 0.0, 0.8333, 0.3429], ["H", 1.0, 0.3333, 0.3429], ["Ga", 0.9989, 0.4957, 0.0041], ["Ga", 0.1641, 0.8257, 0.0026], ["Ga", 0.9984, 0.9996, 0.0014], ["Ga", 0.1708, 0.3327, 0.9993], ["Ga", 0.3299, 0.6593, 0.9978], ["Ga", 0.326, 0.1606, 0.9983], ["Ga", 0.5006, 0.4993, 0.0015], ["Ga", 0.6725, 0.8335, 1.0], ["Ga", 0.4978, 0.9994, 0.0015], ["Ga", 0.6706, 0.3296, 0.0], ["Ga", 0.8293, 0.6618, 0.9983], ["Ga", 0.8284, 0.1579, 0.9969], ["N", 0.17, 0.6625, 0.0154], ["N", 0.3298, 0.9983, 0.0143], ["N", 0.1682, 0.1664, 0.0144], ["N", 0.3331, 0.4994, 0.0143], ["N", 0.4985, 0.829, 0.0112], ["N", 0.4987, 0.327, 0.0114], ["N", 0.6676, 0.6657, 0.0147], ["N", 0.832, 0.9999, 0.0146], ["N", 0.6677, 0.1631, 0.0141], ["N", 0.8308, 0.4975, 0.0149], ["N", 0.997, 0.8293, 0.013], ["N", 0.9977, 0.3243, 0.0122], ["Ga", 0.1683, 0.6664, 0.0564], ["Ga", 0.333, 0.0008, 0.0558], ["Ga", 0.1675, 0.1671, 0.0556], ["Ga", 0.3328, 0.5003, 0.0555], ["Ga", 0.4996, 0.8319, 0.0546], ["Ga", 0.4996, 0.3318, 0.0547], ["Ga", 0.6676, 0.6671, 0.0557], ["Ga", 0.8329, 0.0007, 0.0556], ["Ga", 0.668, 0.1666, 0.0555], ["Ga", 0.8323, 0.5003, 0.056], ["Ga", 0.9986, 0.8324, 0.0552], ["Ga", 0.9993, 0.3302, 0.0548], ["N", 0.0, 0.5, 0.0693], ["N", 0.1667, 0.8333, 0.0693], ["N", 0.0, 0.0, 0.0693], ["N", 0.1667, 0.3333, 0.0693], ["N", 0.3333, 0.6667, 0.0693], ["N", 0.3333, 0.1667, 0.0693], ["N", 0.5, 0.5, 0.0693], ["N", 0.6667, 0.8333, 0.0693], ["N", 0.5, 0.0, 0.0693], ["N", 0.6667, 0.3333, 0.0693], ["N", 0.8333, 0.6667, 0.0693], ["N", 0.8333, 0.1667, 0.0693], ["Ga", 0.0, 0.5, 0.1113], ["Ga", 0.1667, 0.8333, 0.1113], ["Ga", 0.0, 0.0, 0.1113], ["Ga", 0.1667, 0.3333, 0.1113], ["Ga", 0.3333, 0.6667, 0.1113], ["Ga", 0.3333, 0.1667, 0.1113], ["Ga", 0.5, 0.5, 0.1113], ["Ga", 0.6667, 0.8333, 0.1113], ["Ga", 0.5, 0.0, 0.1113], ["Ga", 0.6667, 0.3333, 0.1113], ["Ga", 0.8333, 0.6667, 0.1113], ["Ga", 0.8333, 0.1667, 0.1113], ["N", 0.1667, 0.6667, 0.125], ["N", 0.3333, 1.0, 0.125], ["N", 0.1667, 0.1667, 0.125], ["N", 0.3333, 0.5, 0.125], ["N", 0.5, 0.8333, 0.125], ["N", 0.5, 0.3333, 0.125], ["N", 0.6667, 0.6667, 0.125], ["N", 0.8333, 1.0, 0.125], ["N", 0.6667, 0.1667, 0.125], ["N", 0.8333, 0.5, 0.125], ["N", 0.0, 0.8333, 0.125], ["N", 1.0, 0.3333, 0.125], ["Ga", 0.1667, 0.6667, 0.1669], ["Ga", 0.3333, 1.0, 0.1669], ["Ga", 0.1667, 0.1667, 0.1669], ["Ga", 0.3333, 0.5, 0.1669], ["Ga", 0.5, 0.8333, 0.1669], ["Ga", 0.5, 0.3333, 0.1669], ["Ga", 0.6667, 0.6667, 0.1669], ["Ga", 0.8333, 1.0, 0.1669], ["Ga", 0.6667, 0.1667, 0.1669], ["Ga", 0.8333, 0.5, 0.1669], ["Ga", 0.0, 0.8333, 0.1669], ["Ga", 1.0, 0.3333, 0.1669], ["N", 0.0, 0.5, 0.1806], ["N", 0.1667, 0.8333, 0.1806], ["N", 0.0, 0.0, 0.1806], ["N", 0.1667, 0.3333, 0.1806], ["N", 0.3333, 0.6667, 0.1806], ["N", 0.3333, 0.1667, 0.1806], ["N", 0.5, 0.5, 0.1806], ["N", 0.6667, 0.8333, 0.1806], ["N", 0.5, 0.0, 0.1806], ["N", 0.6667, 0.3333, 0.1806], ["N", 0.8333, 0.6667, 0.1806], ["N", 0.8333, 0.1667, 0.1806], ["Ga", 0.0, 0.5, 0.2225], ["Ga", 0.1667, 0.8333, 0.2225], ["Ga", 0.0, 0.0, 0.2225], ["Ga", 0.1667, 0.3333, 0.2225], ["Ga", 0.3333, 0.6667, 0.2225], ["Ga", 0.3333, 0.1667, 0.2225], ["Ga", 0.5, 0.5, 0.2225], ["Ga", 0.6667, 0.8333, 0.2225], ["Ga", 0.5, 0.0, 0.2225], ["Ga", 0.6667, 0.3333, 0.2225], ["Ga", 0.8333, 0.6667, 0.2225], ["Ga", 0.8333, 0.1667, 0.2225], ["N", 0.1667, 0.6667, 0.2362], ["N", 0.3333, 1.0, 0.2362], ["N", 0.1667, 0.1667, 0.2362], ["N", 0.3333, 0.5, 0.2362], ["N", 0.5, 0.8333, 0.2362], ["N", 0.5, 0.3333, 0.2362], ["N", 0.6667, 0.6667, 0.2362], ["N", 0.8333, 1.0, 0.2362], ["N", 0.6667, 0.1667, 0.2362], ["N", 0.8333, 0.5, 0.2362], ["N", 0.0, 0.8333, 0.2362], ["N", 1.0, 0.3333, 0.2362], ["H", 0.3333, 1.0, 0.2581], ["H", 0.1667, 0.1667, 0.2581], ["H", 0.3333, 0.5, 0.2581], ["H", 0.5, 0.8333, 0.2581], ["H", 0.6667, 0.6667, 0.2581], ["H", 0.6667, 0.1667, 0.2581], ["H", 0.8333, 0.5, 0.2581], ["H", 0.0, 0.8333, 0.2581], ["H", 1.0, 0.3333, 0.2581], ["O", 0.0222, 0.4135, 0.7511], ["O", 0.1859, 0.9025, 0.7335], ["O", 0.2503, 0.0968, 0.8175], ["Ta", 0.8479, 0.5066, 0.9408], ["O", 0.339, 0.394, 0.6882], ["O", 0.289, 0.1569, 0.7226], ["O", 0.8619, 0.8413, 0.9124], ["O", 0.6566, 0.3031, 0.6383], ["O", 0.27, 0.8864, 0.8494], ["Ta", 0.4079, 0.4192, 0.8731], ["N", 0.5067, 0.4847, 0.8277], ["O", 0.5074, 0.5351, 0.9633], ["Al", 0.8679, 0.8076, 0.8751], ["Ta", 0.907, 0.114, 0.6995], ["O", 0.5756, 0.1399, 0.8528], ["O", 0.2865, 0.1928, 0.6402], ["O", 0.4217, 0.8309, 0.7514], ["N", 0.7969, 0.6301, 0.9582], ["Al", 0.8721, 0.9409, 0.823], ["O", 0.7483, 0.4484, 0.9079], ["O", 0.8874, 0.955, 0.7837], ["Al", 0.1191, 0.4547, 0.7192], ["O", 0.0705, 0.9387, 0.6916], ["O", 0.5531, 0.0039, 0.6449], ["O", 0.5403, 0.3642, 0.8748], ["O", 0.7454, 0.149, 0.6946], ["O", 0.2541, 0.5936, 0.7855], ["Al", 0.6617, 0.6736, 0.9451], ["Al", 0.6753, 0.7858, 0.7144], ["Al", 0.0912, 0.7283, 0.7183], ["O", 0.6971, 0.7756, 0.865], ["O", 0.417, 0.7425, 0.8258], ["O", 0.1982, 0.8182, 0.9641], ["O", 0.0203, 0.3519, 0.6909], ["Al", 0.8992, 0.5632, 0.6631], ["Al", 0.152, 0.1768, 0.9437], ["N", 0.5361, 0.3995, 0.7339], ["Al", 0.3609, 0.3463, 0.7216], ["O", 0.6766, 0.8907, 0.7448], ["O", 0.3259, 0.3966, 0.9104], ["Al", 0.1885, 0.9943, 0.8484], ["O", 0.79, 0.2819, 0.8007], ["O", 0.3076, 0.9061, 0.9155], ["Ta", 0.1131, 0.0288, 0.6575], ["O", 0.7476, 0.3864, 0.7496], ["Al", 0.157, 0.6571, 0.9454], ["O", 0.8633, 0.2063, 0.6408], ["O", 0.0223, 0.1362, 0.9166], ["Al", 0.5998, 0.0006, 0.7549], ["O", 0.1965, 0.6375, 0.7175], ["Al", 0.569, 0.7848, 0.8906], ["O", 0.1909, 0.8994, 0.6401], ["O", 0.4479, 0.6129, 0.8681], ["Ta", 0.6371, 0.1808, 0.6679], ["Al", 0.4212, 0.7649, 0.7876], ["O", 0.7817, 0.117, 0.9572], ["Al", 0.309, 0.75, 0.8528], ["O", 0.2771, 0.1164, 0.9576], ["Al", 0.7212, 0.7939, 0.7739], ["Ta", 0.8497, 0.9909, 0.9308], ["N", 0.0287, 0.5959, 0.9162], ["Al", 0.8489, 0.3238, 0.7656], ["O", 0.7712, 0.4556, 0.6878], ["O", 0.79, 0.1474, 0.7539], ["O", 0.5107, 0.262, 0.7916], ["Al", 0.23, 0.7971, 0.6637], ["O", 0.8332, 0.3729, 0.8661], ["O", 0.9856, 0.4906, 0.6409], ["Ta", 0.4213, 0.0162, 0.8846], ["Al", 0.9206, 0.1059, 0.7662], ["O", 0.4886, 0.0388, 0.9631], ["Al", 0.3293, 0.3671, 0.6534], ["O", 0.2448, 0.4168, 0.7354], ["O", 0.7274, 0.6993, 0.7427], ["O", 0.6742, 0.6409, 0.6924], ["O", 0.0516, 0.1518, 0.6715], ["O", 0.0617, 0.6924, 0.6791], ["Al", 0.0191, 0.3515, 0.6535], ["O", 0.4985, 0.4826, 0.639], ["O", 0.4476, 0.8436, 0.8788], ["Ta", 0.3802, 0.2884, 0.8124], ["O", 0.2964, 0.6233, 0.9564], ["Al", 0.3689, 0.0436, 0.7176], ["N", 0.6211, 0.7709, 0.6403], ["O", 0.9632, 0.9433, 0.6341], ["O", 0.0276, 0.249, 0.789], ["O", 0.7532, 0.759, 0.8131], ["O", 0.9268, 0.6378, 0.7315], ["Ta", 0.9722, 0.5547, 0.8766], ["Al", 0.5158, 0.8251, 0.659], ["Ta", 0.7286, 0.5342, 0.7229], ["O", 0.6972, 0.9512, 0.9079], ["O", 0.0038, 0.0446, 0.964], ["O", 0.5592, 0.9773, 0.7925], ["O", 0.3079, 0.3431, 0.7821], ["Al", 0.653, 0.6356, 0.6552], ["O", 0.7958, 0.9287, 0.6919], ["Al", 0.1157, 0.0183, 0.7268], ["O", 0.8091, 0.6308, 0.6407], ["Ta", 0.182, 0.4104, 0.7751], ["O", 0.48, 0.147, 0.6866], ["O", 0.1425, 0.6035, 0.8589], ["Ta", 0.6794, 0.1158, 0.8214], ["Al", 0.3678, 0.5127, 0.9401], ["O", 0.9103, 0.6782, 0.8682], ["O", 0.2982, 0.0878, 0.878], ["O", 0.7225, 0.8391, 0.9619], ["Al", 0.3738, 0.7705, 0.7172], ["O", 0.1828, 0.3811, 0.6378], ["N", 0.0044, 0.0997, 0.7321], ["Al", 0.319, 0.983, 0.9478], ["O", 0.2194, 0.3419, 0.961], ["O", 0.535, 0.6656, 0.9202], ["Al", 0.5651, 0.2787, 0.7561], ["O", 0.2718, 0.2985, 0.8485], ["Ta", 0.5627, 0.6718, 0.83], ["Al", 0.6459, 0.1505, 0.9431], ["O", 0.3333, 0.7375, 0.6442], ["O", 0.0092, 0.5251, 0.9659], ["O", 0.5444, 0.7068, 0.7869], ["N", 0.7851, 0.0398, 0.8313], ["O", 0.7173, 0.3228, 0.9611], ["O", 0.5139, 0.1029, 0.7421], ["N", 0.5753, 0.153, 0.9082], ["Al", 0.6597, 0.3004, 0.8813], ["O", 0.3371, 0.8827, 0.6944], ["O", 0.995, 0.936, 0.8493], ["O", 0.509, 0.7742, 0.6962]]}, "definitions": "The barrier for holes is the channel's valence edge less the insulator's, and that for electrons is the insulator's conduction edge less the channel's. By our own rule, the glass's valence edge passes over one filled level for every 20 anions, which in oxides usually puts it 0.2 to 0.7 eV under the highest, and with nitrogen can put it further. Its conduction edge passes over up to as many empty levels that are spread over fewer than ten atoms.", "run_times": ["r²SCAN and HSE06 on the channel's crystal (4 atoms): 11 s on 16 vCPUs (Intel Xeon).", "melt, quench and vibrations of the glass with PET-MAD, 6 runs (117 atoms): 2,170 to 2,951 s each on 4 vCPUs (AMD EPYC).", "r²SCAN relaxation of the glass in the DFT code, 6 runs (117 atoms): 241 to 539 s each on 16 vCPUs (AMD EPYC, Intel Xeon).", "levels of the glass in the DFT code, once with HSE06 and twice with dielectric-dependent PBE0, 6 runs (117 atoms): 189 to 455 s each on 16 vCPUs (AMD EPYC).", "melt and quench of the insulator on the channel with PET-MAD, 10 runs (296 atoms): 775 to 1,943 s each on 16 vCPUs (AMD EPYC, Intel Xeon).", "r²SCAN relaxation of the stack in the DFT code, 10 runs (386 atoms): 310 to 658 s each on 16 vCPUs (AMD EPYC, Intel Xeon)."]}